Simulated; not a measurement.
{"formula": "Ti2NiCu", "space_group": "Pmm2", "property": "altermagnetism and spin splitting", "method": {"name": "r²SCAN", "program": "dft", "known_error": "Its classing of a given order agreed with a second analysis for all 137 antiferromagnets in our tests, so it is as sure as the calculated order and structure."}, "caution": "The crystal's structure or ground state is in some doubt; see the notes after the results.", "values": {"is_altermagnet": false, "largest_spin_moment_within_a_sphere_μB": 0.36}, "structure": {"cell": {"a": 2.738, "b": 4.306, "c": 4.636}, "sites": [["Ti", "1a", 0, 0, 0], ["Ti", "1b", 0, 0.5, 0.4221], ["Ni", "1c", 0.5, 0, 0.5337], ["Cu", "1d", 0.5, 0.5, 0.8889]], "relaxed_in": "r²SCAN", "starting_structure": "a calculated one from the Materials Project"}, "ground_state": {"method": "r²SCAN", "program": "dft", "energy_above_hull_meV_per_atom": 50, "magnetic_order": "antiferromagnetic", "kind_of_order_is_decided_in_this_method": false}, "notes_on_the_results": {"notes": ["In the calculated order, spins are parallel out to 2.74 Å, and opposed in all of the Ni–Ti1 pairs at 2.83 Å and in all of the Ti1–Ti2 pairs at 2.91 Å. An element's sites are numbered as they come in the structure. The real crystal's pattern can be another.", "It isn't an altermagnet, since a translation takes one spin's atoms to the other's, which makes the two spins' bands the same at every k-point. None of the orders that were searched is one.", "The remaining notes are on the crystal's structure and ground state.", "Learned potentials relaxed some other structures of this formula and put them higher, and DFT didn't calculate them, so one may still be lower.", "The magnetic order is undecided, since the lowest states are too close to rank with confidence. DFT often gives a metal weak moments that the real one lacks, so this one's may not be real."]}}